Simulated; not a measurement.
{"formula": "Mg3BiN", "space_group": "Pm-3m", "property": "point defect", "of": {"defect": "Co on Mg's site"}, "method": {"name": "HSE06 supercell at one k-point, with the atoms held where r²SCAN left them after a search in PBEsol, and corrected for its size", "program": "VASP 6.6.1, with our DFT code for the band gap and the permittivities, and pydefect 0.10.1 for the correction", "known_error": "Twelve levels of V to Ni in five semiconductors, none an oxide or halide, lay 0.2 eV too near the valence band on average and up to 0.75."}, "notes": ["Where Co has a partly filled d or f shell, its levels are less sure, since its structures and spins come from semilocal functionals, and a hybrid too can misplace such a shell.", "Only the nearest neighbours are listed, so longer bonds may be left out.", "The remaining notes are on the crystal's structure and ground state.", "Without spin–orbit coupling, the gap in r²SCAN of a compound of Pb, Bi or Po can be far wider than the real one, as it is in PbTe and Bi₂Te₃.", "With spin–orbit coupling a gap in r²SCAN is usually too narrow, so it needn't be nearer the real one than the gap without."], "structure": {"cell": {"a": 4.396}, "sites": [["Mg", "3c", 0, 0.5, 0.5], ["Bi", "1a", 0, 0, 0], ["N", "1b", 0.5, 0.5, 0.5]], "relaxed_in": "r²SCAN", "starting_structure": "a calculated one from the Open Quantum Materials Database"}, "values": {"host_band_gap_eV": 1.26, "stable_charges": [0, -1], "transition_levels": [{"charges": "0/-1", "above_valence_band_eV": 0.9, "below_conduction_band_eV": 0.36}]}, "ground_state": {"method": "r²SCAN", "program": "our DFT code", "energy_above_hull_meV_per_atom": 0, "magnetic_order": "none"}, "notes_on_the_results": {"notes": ["Charges from +3 to −3 were calculated, in a supercell of 50 atoms whose images lie 9.8 Å apart. There, at one mean-value k-point, away from Γ, VASP relaxed 37 defect structures with PBEsol, and then, with r²SCAN, the best at each charge that the defect held. A relaxation stops, often at its first step in the second functional, once it is predicted to gain under 4 meV more in the first or 8 meV in the second, and that gain is counted. One that runs out of steps may have up to 50 meV left. The size correction (after Kumagai and Oba) uses a static permittivity of 27.", "VASP then ran HSE06 on four of the defect's structures and on the perfect cell, with the atoms held. Those are the states that were stable in r²SCAN or might become so, with any other spin that lay lowest in PBEsol but that neither of the two could hold, and the hybrid hasn't tested any other charge. The valence-band top is the perfect cell's highest level, moved by r²SCAN's step from its k-point to the true top, and the gap of 1.3 eV is HSE06's by our DFT code. These values leave out spin–orbit coupling, which narrows the ground state's gap by 0.41 eV.", "As the Fermi level rises through the gap, the defect's charge goes from 0 to −1. (0/−1) lies 0.90 eV above the valence-band top and 0.36 eV below the conduction-band bottom. No positive state was found to be stable in the gap (though the crossing (+1/0) lies only 0.32 eV inside the valence band).", "Counting from the valence-band top, the study from r²SCAN's energies, in the same gap, has (+1/0) at 0.03 eV; (0/−1) at 0.84 eV.", "At a charge of 0, with three unpaired electrons and 88% of the atoms' spin on one Co, it has 2 N at 2.14 Å and 4 Bi at 3.10 Å, where Mg had 2 N at 2.20 Å and 4 Bi at 3.11 Å. At a charge of −1, with two unpaired electrons and 95% of the atoms' spin on one Co, it has 2 N at 2.29 Å and 4 Bi at 3.05 to 3.13 Å, where Mg had 2 N at 2.20 Å and 4 Bi at 3.11 Å."]}, "run_times": {"this_property": ["Our DFT code, r²SCAN single point (5 atoms, 108 k-points): 5 s on 4 vCPUs (AMD EPYC).", "Our DFT code, HSE06 single point with band energies (5 atoms, 256 k-points, bands at 3 k-points): 24 s on 16 vCPUs (Intel Xeon).", "Our DFT code, r²SCAN single point with band energies (5 atoms, 256 k-points, bands at 4 k-points): 8 s on 4 vCPUs (Intel Xeon).", "Our DFT code, r²SCAN DFPT Γ-point phonons, permittivity and Born charges with their ground state (5 atoms, 256 k-points, 2,048-point k-mesh for the density and further k-points of its own for the field's response): 2.0 min on 4 vCPUs (Intel Xeon).", "pydefect, finite-size charge corrections, 45 runs: 1 to 3 s each on 4 vCPUs, summing to 90 s.", "Its runs, timed or not, include those on the perfect crystal, and the semilocal search for the defect's structures."]}}